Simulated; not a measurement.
{"formula": "TmVO3", "space_group": "Pnma", "property": "electric field gradients and quadrupole couplings", "method": {"name": "r²SCAN+U (U = 1 eV on V)", "program": "our DFT code", "known_error": "In our tests on 74 crystals, none a known magnet or with a U, 83 quadrupole couplings lay typically 10% from the measured ones, but small ones can be far off, and in four salts with nearly degenerate d orbitals Fe's Mössbauer splittings were mostly 1.6 to 3 times too large."}, "notes": ["The gradients are for atoms at rest. Vzz is the tensor's principal value of largest size. A coupling is the size of eQVzz/h, for the isotope's tabulated quadrupole moment Q (Stone, IAEA, INDC(NDS)-0833, 2021). A site's number counts its element's sites in the structure's order.", "The gradients are those of the magnetic state, whose order, uneven filling of the orbitals or slight distortion can give a site a gradient or an asymmetry that the structure's symmetry forbids. Where it makes a site's atoms differ, the largest is given. An NQR line leaves out the hyperfine field of that order, which would split it.", "Any hyperfine field from the 4f moments of Tm is left out.", "The remaining notes are on the crystal's structure and ground state.", "Tm is calculated as trivalent, with its 4f electrons held in the core, so their moment and levels are left out. Its PAW file is pslibrary's, regenerated with an added f projector that was set by agreement with VASP.", "Tm's empty 4f level may really lie below the conduction band, and narrow the gap.", "In our tests on oxides, the gap in r²SCAN with a U missed measured ones by 0.5 eV on average, and was about as often too wide as too narrow.", "r²SCAN+U can choose the wrong magnetic order, or give one to a crystal that really has none."], "caution": "The crystal's structure or ground state is in some doubt; see the notes after the results.", "values": {"sites": {"Tm": {"Vzz_1e21_V_per_m2": null}, "V": {"Vzz_1e21_V_per_m2": -8.13, "asymmetry": 0.23, "Vzz_axis": "at 89° to its shortest bond (to O)", "isotope": "51V", "quadrupole_coupling_size_MHz": 10.2, "highest_NQR_line_MHz": 2.18}, "O1": {"Vzz_1e21_V_per_m2": 2.85, "asymmetry": 0.36, "isotope": "17O", "quadrupole_coupling_size_MHz": 1.77, "highest_NQR_line_MHz": 0.517}, "O2": {"Vzz_1e21_V_per_m2": 2.94, "asymmetry": 0.4, "isotope": "17O", "quadrupole_coupling_size_MHz": 1.82, "highest_NQR_line_MHz": 0.531}}}, "structure": {"cell": {"a": 5.566, "b": 7.488, "c": 5.223}, "sites": [["Tm", "4c", 0.0742, 0.25, 0.4745], ["V", "4a", 0, 0, 0], ["O", "4c", 0.4556, 0.25, 0.6237], ["O", "8d", 0.1991, 0.5622, 0.6826]], "relaxed_in": "r²SCAN+U (U = 1 eV on V)", "starting_structure": "a calculated one from the Materials Project"}, "ground_state": {"method": "r²SCAN+U", "program": "our DFT code", "energy_above_hull_meV_per_atom": 0, "magnetic_order_without_4f_moments": "antiferromagnetic"}, "notes_on_the_results": {"notes": ["In 10²¹ V/m², Vzz comes out as −17.6 (asymmetry 0.61) at Tm. That isn't given as a value, since the 4f electrons are frozen as a round shell, which leaves out their own gradient.", "By Löwdin's projections, V's d orbitals hold 3.30 electrons, and dxy + dx²−y² − (dxz + dyz)/2 − dz² is −0.68, with z along the axis of Vzz. These counts move charge from anions to cations, so they compare only between sites with like neighbours, and to about 0.03 electron. A positive imbalance makes Vzz more positive, but uneven p orbitals, which aren't counted, often outweigh it.", "The remaining notes are on the crystal's structure and ground state.", "The electrons with a U may settle in several states, and this is the lowest that a search found in this cell."]}, "run_times": {"this_property": ["Our DFT code, r²SCAN+U single point with electric field gradients (20 atoms, 200 k-points, spin-polarised): 34 s on 16 vCPUs (AMD EPYC).", "Our DFT code, r²SCAN+U single point (20 atoms, 200 k-points, spin-polarised): 41 s on 16 vCPUs (AMD EPYC).", "Together these used 20 vCPU-minutes."]}}